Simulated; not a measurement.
{"material": "Pnma LaLuO₃(100) on P4/mmm TiAl(001)", "what": "A dielectric film's permittivity, and the inverse capacitance of its ideal interface, calculated in r²SCAN+rVV10", "check_against_measurements": "The interface capacitance from this method failed its check against measurements, so it is only an ideal, abrupt interface's and shouldn't be taken for a real device's. On six measured capacitors it did worse than guessing, being about 60 m²/F too low for two of amorphous Al₂O₃, for which sapphire stood in, and from 7 too low to 9 too high for the others. The permittivities were far better than guessing, but also missed the bars that were set beforehand: the static one through a few crystals with soft modes, and the electronic one narrowly.", "cell": {"method": "Both lattices are from r²SCAN+rVV10 in VASP, and the electrode is strained to fit the film. This is the pair's smallest fit, whose faces needn't be those that would grow. The learned potential PET-MAD, with D3's dispersion, relaxed 32 placings and chose the endings and how the two lie. r²SCAN+rVV10 in our DFT code then relaxed the stack to 0.01 eV/Å, within any symmetry that it nearly had, and with the electrode's last 3 Å held where that potential left it. The DFT runs have no spin. It wasn't searched for unstable modes, and nothing tests whether the two would react.", "film": {"bulk_lattice_lengths_A": [5.956, 8.295, 5.778], "atoms": 90, "thickness_between_outer_atoms_A": 26.0, "plane_at_the_interface_before_relaxing": "2 O"}, "electrode": {"bulk_lattice_lengths_A": [2.806, 2.806, 4.061], "atoms": 36, "thickness_between_outer_atoms_A": 10.2, "plane_at_the_interface_before_relaxing": "6 Ti", "strain_in_the_plane": "+2.9% and −1.5%"}, "shortest_distance_across": "2.00 Å, from the electrode's Ti to the film's O"}, "with_frozen_ions": {"method": "r²SCAN+rVV10, with electrons and then holes drawn in by a charged sheet over the film. The ions are frozen.", "program": "our DFT code", "no_value": "The gate changed the filling of the film's own levels by more than our limit, which is 2% of the added carriers, with both electrons and holes. That says nothing of a real stack's leakage, since this functional's gaps are too narrow and the levels may belong to the film's cut faces."}, "bulk_crystal": {"method": "The dielectric response of the film's bulk crystal in r²SCAN+rVV10, along the film's normal, at 0 K and in a fixed cell", "program": "our DFT code", "known_error": "Against measurements, the electronic value was 5% too high on average (41 crystals). The static one was a median of 5% off (43), but up to 60% too high where a mode is soft, and over three times too high in rutile.", "warnings": ["Some of these results are doubtful; see the notes after them."], "pressure_at_this_lattice_GPa": 2.5, "static_permittivity": 25.0, "electronic_permittivity": 4.44, "notes_on_the_results": {"warnings": ["The static dielectric tensor may be off by 0.1% because a polar mode is soft. Rerun with .accuracy('high') and without any SCF tolerance, then compare the two tensors."]}}, "structure": {"about": "As relaxed above. The first 90 atoms are the film's.", "cell_in_the_plane_A": [[5.778, 0.0], [0.0, 8.295]], "symbols": "O O La O Lu Lu O La O O O O La O Lu Lu O La O O O O La O Lu Lu O La O O O O La O Lu Lu O La O O O O La O Lu Lu O La O O O O La O Lu Lu O La O O O O La O Lu Lu O La O O O O La O Lu Lu O La O O O O La O Lu Lu O La O O Al Ti Al Ti Al Ti Al Ti Al Ti Al Ti Al Ti Al Ti Al Ti Al Ti Al Ti Al Ti Al Ti Al Ti Al Ti Al Ti Al Ti Al Ti", "positions_A": "3.61 4.01 43.65; 3.61 0.15 43.65; 2.88 6.23 43.02; 0.53 2.08 43.17; 5.55 0.11 42.77; 5.55 4.06 42.77; 5.18 6.23 42.65; 2.77 2.08 42.67; 1.58 4.70 41.62; 1.58 7.76 41.62; 4.63 3.67 40.94; 4.63 0.49 40.94; 0.05 6.23 40.17; 2.11 2.08 40.17; 2.79 0.02 39.86; 2.79 4.14 39.86; 3.48 6.23 39.64; 5.63 2.08 39.48; 1.07 4.68 38.62; 1.07 7.78 38.62; 3.92 3.64 38.00; 3.92 0.52 38.00; 2.71 6.23 37.17; 0.60 2.08 37.11; -0.09 0.00 36.82; -0.09 4.17 36.82; 4.99 6.23 36.52; 2.89 2.08 36.52; 1.68 4.69 35.64; 1.68 7.77 35.64; 4.58 3.63 34.99; 4.58 0.53 34.99; 0.00 6.23 34.12; 2.11 2.08 34.12; 2.81 0.00 33.82; 2.81 4.16 33.82; 3.50 6.23 33.50; 5.61 2.08 33.51; 1.03 4.68 32.63; 1.03 7.78 32.63; 3.92 3.64 31.98; 3.92 0.53 31.98; 2.72 6.23 31.12; 0.60 2.08 31.10; -0.09 0.01 30.81; -0.09 4.16 30.81; 5.00 6.23 30.50; 2.88 2.08 30.51; 1.68 4.68 29.63; 1.68 7.78 29.63; 4.58 3.64 28.97; 4.58 0.53 28.97; -0.01 6.23 28.11; 2.11 2.08 28.10; 2.80 0.01 27.80; 2.80 4.16 27.80; 3.49 6.23 27.49; 5.61 2.08 27.50; 1.03 4.68 26.62; 1.03 7.78 26.62; 3.91 3.63 25.97; 3.91 0.53 25.97; 2.71 6.23 25.10; 0.60 2.08 25.07; -0.10 0.00 24.80; -0.10 4.16 24.80; 4.99 6.23 24.51; 2.89 2.08 24.49; 1.65 4.68 23.60; 1.65 7.78 23.60; 4.55 3.64 22.98; 4.55 0.52 22.98; 0.01 6.23 22.08; 2.15 2.08 22.02; 2.80 8.29 21.80; 2.80 4.17 21.80; 3.50 6.23 21.56; 5.61 2.08 21.51; 1.04 4.71 20.54; 1.04 7.75 20.54; 3.94 3.77 19.95; 3.94 0.39 19.95; 2.74 6.23 19.17; 0.51 2.08 19.27; 5.69 8.31 18.65; 5.69 4.15 18.65; 4.93 6.23 18.17; 2.81 2.08 18.78; 1.77 4.69 17.62; 1.77 7.77 17.62; 3.19 4.85 6.00; 1.74 6.23 7.89; 3.20 4.85 9.94; 1.75 6.23 11.96; 3.17 4.88 13.98; 1.71 6.23 16.01; 3.19 2.08 6.00; 1.74 3.46 7.89; 3.20 2.08 9.95; 1.75 3.47 11.92; 3.10 2.08 13.91; 1.76 3.55 15.98; 3.19 7.61 6.00; 1.74 0.70 7.89; 3.20 7.61 9.94; 1.75 0.69 11.92; 3.17 7.58 13.98; 1.76 0.62 15.98; 0.30 4.85 6.00; 4.63 6.23 7.89; 0.29 4.85 9.94; 4.63 6.23 11.93; 0.32 4.88 13.98; 4.67 6.23 16.16; 0.30 2.08 6.00; 4.63 3.46 7.89; 0.29 2.08 9.95; 4.63 3.48 11.98; 0.39 2.08 13.91; 4.63 3.38 15.70; 0.30 7.61 6.00; 4.63 0.70 7.89; 0.29 7.61 9.94; 4.63 0.69 11.98; 0.32 7.58 13.98; 4.63 0.78 15.70"}, "run_times": ["structure search with the learned potential PET-MAD and D3 (126 atoms): 235 s on 16 vCPUs (AMD EPYC).", "r²SCAN+rVV10 relaxation of the stack in our DFT code (126 atoms): 812 s on 16 vCPUs (AMD EPYC).", "r²SCAN+rVV10 gating of the stack with frozen ions in our DFT code, 2 runs (126 atoms): 1,018 to 1,091 s each on 16 vCPUs (AMD EPYC).", "r²SCAN+rVV10 dielectric response of the bulk crystal in our DFT code (20 atoms): 229 s on 16 vCPUs (AMD EPYC)."]}